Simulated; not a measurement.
{"formula": "Fe3NbV2(PO4)6", "space_group": "R3", "property": "relaxed structure and formation energy", "method": {"name": "r²SCAN+U (U = 2.5 eV on Fe and 1 eV on V)", "program": "dft", "known_error": "On oxides and halides with a U in our tests, it missed measured formation enthalpies by 0.03 eV per atom and volumes by 1% on average. Its competing phases and elements may have used any of our builds. Put on one zero, their energies agreed within 0.13 meV per atom in nine of ten, but about one magnetic run in fifty ended in another state."}, "notes": ["A learned potential took the relaxation's first steps, and DFT finished it. No distortion of lower symmetry was looked for, except any that an order of spins or orbitals brings, so the crystal may be unstable against one.", "The hull is built from a list of measured and predicted phases of these elements, in the same method. Most of those were relaxed by a learned potential and then loosely by DFT, which in a few left the potential's cell as it was.", "The energies of the metals with a U, and of O₂, F₂ and Cl₂, each have a shift that is fitted to measured formation enthalpies.", "A label such as Fe1 counts that element's sites, in the structure's order.", "In our tests on oxides, the gap in r²SCAN with a U missed measured ones by 0.5 eV on average, and was about as often too wide as too narrow.", "r²SCAN+U can choose the wrong magnetic order, or give one to a crystal that really has none."], "values": {"formation_energy_eV_per_atom": -2.395, "energy_above_hull_meV_per_atom": 59, "band_gap_eV": 0.8, "gap_is_direct": false, "least_direct_gap_eV": 0.82, "density_g_per_cm3": 3.49, "volume_Å3_per_atom": 12.32, "magnetic_order": "ferrimagnetic", "kind_of_order_is_decided_in_this_method": true, "net_moment_μB_per_formula_unit": 5.0, "dimensions_of_bonding": 3, "is_polar": true, "nearest_neighbours_Å": {"P–O": 1.5, "Nb–O": 1.91, "Fe–O": 1.92, "V–O": 2.14}, "neighbours": {"Fe1, Fe2 and Fe3": "6 O at 1.92 to 2.09 Å [FeO₆ octahedron, angles 78 to 99°]", "Nb": "6 O (3 at 1.91 and 3 at 2.04 Å) [NbO₆ octahedron, angles 80 to 96°]", "V1 and V2": "6 O at 2.14 to 2.23 Å", "P1 and P2": "4 O at 1.50 to 1.59 Å", "O1": "1 P at 1.57 Å and 1 Nb at 1.91 Å (P–O–Nb 158°)", "O2": "1 P at 1.59 Å, 1 Nb at 2.04 Å and 1 V at 2.23 Å", "O3, O7 and O8": "1 P at 1.53 to 1.54 Å, 1 Fe at 2.06 to 2.09 Å and 1 V at 2.14 to 2.17 Å", "O4, O5 and O6": "1 P at 1.50 to 1.51 Å and 1 Fe at 1.92 to 1.94 Å (P–O–Fe 151 to 154°)"}, "shortest_distances_of_other_pairs_Å": {"Fe–V": 2.94, "Nb–V": 3.02}, "lowest_mixture_of_other_formulas": [{"formula": "VPO4", "space_group": "Cmcm", "share_of_atoms": 0.312, "formation_energy_eV_per_atom": -2.574, "structure_is_from": "the Materials Project"}, {"formula": "Fe7(PO4)6", "space_group": "P-1", "share_of_atoms": 0.257, "formation_energy_eV_per_atom": -2.199, "structure_is_from": "the Materials Project"}, {"formula": "Fe2P2O7", "space_group": "P2_1/c", "share_of_atoms": 0.191, "formation_energy_eV_per_atom": -2.231, "structure_is_from": "the Materials Project"}, {"formula": "NbO(PO4)", "space_group": "P2_1/c", "share_of_atoms": 0.121, "formation_energy_eV_per_atom": -2.8, "structure_is_from": "the Materials Project"}, {"formula": "Nb3V(PO4)6", "space_group": "R3", "share_of_atoms": 0.118, "formation_energy_eV_per_atom": -2.697, "structure_is_from": "the Materials Project"}], "energy_above_that_mixture_meV_per_atom": 59}, "structure": {"cell": {"a": 8.615, "c": 20.701}, "sites": [["Fe", "3a", 0, 0, 0], ["Fe", "3a", 0, 0, 0.2115], ["Fe", "3a", 0, 0, 0.4976], ["Nb", "3a", 0, 0, 0.7111], ["V", "3a", 0, 0, 0.3555], ["V", "3a", 0, 0, 0.8568], ["P", "9b", -0.0002, 0.2982, 0.6019], ["P", "9b", 0.0039, 0.7107, 0.1051], ["O", "9b", 0.0114, 0.1944, 0.6626], ["O", "9b", 0.0113, 0.8305, 0.7774], ["O", "9b", 0.0219, 0.1866, 0.2808], ["O", "9b", 0.1359, 0.6664, 0.8332], ["O", "9b", 0.1393, 0.4662, 0.2095], ["O", "9b", 0.1447, 0.6795, 0.7111], ["O", "9b", 0.1659, 0.4854, 0.5973], ["O", "9b", 0.1685, 0.6872, 0.0968]], "relaxed_in": "r²SCAN+U (U = 2.5 eV on Fe and 1 eV on V)", "before_relaxation": {"source": "a calculated one from the Alexandria database", "space_group": "R3", "cell": {"a": 8.683, "c": 21.162}, "sites": [["Fe", "3a", 0, 0, 0], ["Fe", "3a", 0, 0, 0.2097], ["Fe", "3a", 0, 0, 0.4983], ["Nb", "3a", 0, 0, 0.7101], ["V", "3a", 0, 0, 0.3547], ["V", "3a", 0, 0, 0.8555], ["P", "9b", 0.0002, 0.2983, 0.6013], ["P", "9b", 0.0049, 0.712, 0.1045], ["O", "9b", 0.0088, 0.1941, 0.6616], ["O", "9b", 0.0133, 0.8308, 0.776], ["O", "9b", 0.022, 0.1864, 0.2783], ["O", "9b", 0.1375, 0.6675, 0.8317], ["O", "9b", 0.1388, 0.4685, 0.2099], ["O", "9b", 0.1427, 0.6754, 0.7111], ["O", "9b", 0.1674, 0.4849, 0.5978], ["O", "9b", 0.1694, 0.6879, 0.098]]}}, "notes_on_the_results": {"notes": ["Through its 6 O, each Fe shares a face with 1 V, and corners with 6 P. Through its 6 O, Nb shares a face with 1 V, and corners with 6 P. Through its 6 O, V1 shares faces with 2 Fe, and corners with 6 P. Through its 6 O, V2 shares faces with 1 Fe and 1 Nb, and corners with 6 P. Through its 4 O, each P shares corners with 3 Fe, 1 Nb and 2 V.", "The formation energy is relative to Fe's fitted energy, bcc Nb, V's fitted energy, black P (measured enthalpies usually start from red P or else from white P, which lies higher) and O₂'s fitted energy.", "No other structure of this formula was found to lie lower.", "Occupations of the d shells' natural orbitals, out of 1 for each spin, with U = 2.5 eV on Fe and 1 eV on V: Fe1, majority 1.00, 0.99 × 4 and minority 0.21 × 2, 0.11 × 2, 0.09; Fe2, majority 1.00, 0.99 × 4 and minority 0.21 × 2, 0.11 × 2, 0.10; Fe3, majority 1.00, 0.99 × 4 and minority 0.21 × 2, 0.10 × 3; V1, majority 0.98 × 2, 0.91, 0.13 × 2 and minority 0.11 × 2, 0.03 × 3. Other sites are left out.", "The band gap is indirect, from the zone-boundary point k = (0, 0.5, 1) to Γ. Both edges of the gap belong to the minority spin. The least direct gap within one spin lies at Γ. Here k is in the reciprocal axes of the conventional cell."]}, "run_times": {"relaxation_and_ground_state": ["The learned potential PET-OMat, first guess at the structure, which DFT may not use (36 atoms): 10 s on 4 vCPUs (Intel Xeon).", "r²SCAN+U single point, 50 runs (spin-polarised): from 11 s (36 atoms, 50 k-points, light settings) to 2.1 min (72 atoms, 64 k-points) on 16 vCPUs (AMD EPYC), summing to 34 min.", "r²SCAN+U relaxation, 3 runs (spin-polarised): from 35 s (36 atoms, 50 k-points, 7 steps) to 2.5 min (72 atoms, 24 k-points, 6 steps) on 16 vCPUs (AMD EPYC), summing to 3.8 min.", "r²SCAN+U single point (36 atoms, 50 k-points, light settings): 39 s on 16 vCPUs (AMD EPYC).", "r²SCAN+U relaxation, with its SCF unconverged (36 atoms, 50 k-points): 86 s on 16 vCPUs (AMD EPYC).", "r²SCAN+U relaxation, 2 runs (36 atoms): 3.1 min (98 k-points, 2 steps) and 14 min (50 k-points, 13 steps) on 16 vCPUs (AMD EPYC).", "r²SCAN+U single point with band energies, 2 runs (36 atoms, 128 k-points, spin-polarised): 39 s (bands at 22 k-points) and 1.9 min (bands at 70 k-points) on 16 vCPUs (AMD EPYC).", "Together these used 16 vCPU-hours."]}}